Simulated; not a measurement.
{"formula": "Cu2MgSiS4", "space_group": "Pmn2_1", "property": "point defect", "of": {"defect": "S vacancy", "site": ["S", "2a", 0, 0.3587, 0.889]}, "method": {"name": "r²SCAN supercell at one k-point, searched from several starting structures in PBEsol, corrected for its size, and set against HSE06's band edges", "program": "VASP 6.6.1, with our DFT code for the band edges and the permittivity, and pydefect 0.10.1 for the correction", "known_error": "Seven anion vacancies' levels were 0.6 eV from measured ones on average; formation energies were 0.5 eV off for Schottky and Frenkel pairs, nearly all in halides, and a like calculation of neutral oxygen vacancies was 0.8 eV off."}, "notes": ["The remaining notes are on the crystal's structure and ground state.", "r²SCAN puts Cu's and Ag's filled d levels too high, so such a compound's gap is typically 0.6 to 1.1 eV too narrow, and can close."], "caution": "Some of these results are doubtful; see the notes after them.", "values": {"host_band_gap_eV": 3.06, "stable_charges": [2, 0, -1, -2], "further_charges_may_be_stable": true, "transition_levels": [{"charges": "+2/0", "above_valence_band_eV": 0.49, "below_conduction_band_eV": 2.57}, {"charges": "0/-1", "above_valence_band_eV": 2.25, "below_conduction_band_eV": 0.81}, {"charges": "-1/-2", "above_valence_band_eV": 2.7, "below_conduction_band_eV": 0.37}], "formation_energy_with_fermi_level_at_valence_band_top_eV": {"+2": 1.42, "+1": 2.27, "0": 2.41, "-1": 4.66, "-2": 7.36}, "formation_energy_with_fermi_level_in_mid_gap_eV": 2.41, "growth_for_these_energies": {"favours_the_defect": "most", "chemical_potentials_from_elements_at_0_K_eV": {"S": -0.87}, "in_equilibrium_with": ["elemental Cu", "solid Mg₂SiS₄ from the Materials Project", "solid Cu₅Si₂S₇ (structure by analogy)"]}, "opposite_growth": {"chemical_potentials_from_elements_at_0_K_eV": {"S": -0.85}, "in_equilibrium_with": ["solid Cu₃SiS₄ from Alexandria", "solid Mg₂SiS₄ from the Materials Project", "solid MgS from the Materials Project"], "adds_to_formation_energy_eV": 0.02}, "unpaired_electrons": {"+2": 0, "0": 0, "-1": 1, "-2": 0}, "capture_of_a_carrier": {"charge_before": 2, "captures": "electron", "zero_phonon_line_eV": 2.21, "relaxation_energy_eV": 0.37, "mean_phonon_energy_meV": 38, "huang_rhys_factor": 9.7, "classical_barrier_to_nonradiative_capture_eV": 2.26, "emission_peak_if_radiative_eV": 1.84, "emission_width_at_300_K_eV": 0.36}}, "structure": {"cell": {"a": 7.543, "b": 6.406, "c": 6.17}, "sites": [["Cu", "4b", 0.2479, 0.1766, 0], ["Mg", "2a", 0, 0.3439, 0.4897], ["Si", "2a", 0, 0.678, 0.9919], ["S", "2a", 0, 0.3587, 0.889], ["S", "2a", 0, 0.6953, 0.3389], ["S", "4b", 0.2284, 0.8379, 0.8691]], "relaxed_in": "r²SCAN", "starting_structure": "a measured one from the Crystallography Open Database"}, "ground_state": {"method": "r²SCAN", "program": "our DFT code", "energy_above_hull_meV_per_atom": 2, "magnetic_order": "none"}, "notes_on_the_results": {"notes": ["Charges from +2 to −2 were calculated, in a supercell of 64 atoms whose images lie 11.7 Å apart. There, at one mean-value k-point, away from Γ, VASP relaxed 15 defect structures with PBEsol, and then, with r²SCAN, the best at each charge that the defect held. A relaxation stops, often at its first step in the second functional, once it is predicted to gain under 4 meV more in the first or 8 meV in the second, and that gain is counted. One that runs out of steps may have up to 50 meV left. The size correction (after Kumagai and Oba) uses a static permittivity of 7.8 to 8.3 by axis. Of three sites it is on the one that is lowest at a charge of +2, by 0.04 and 0.54 eV in PBEsol. Its other charges were started only there, and on another site its levels may differ.", "Aligned by the mean electrostatic potential, HSE06's valence-band top lies 0.77 eV below r²SCAN's, and its conduction-band bottom 0.07 eV above r²SCAN's, whose gap is 2.22 eV with the supercell's settings. Unless it is said below, a deep level stays put while those edges move, so its depth changes by that edge's shift.", "The level (+2/0) takes more than one electron at once (negative U), and there the charge +1 lies 0.36 eV higher.", "At a charge of +2, one Si atom nearby moves 1.0 Å away from the site, and then has 3 S at 2.09 Å. At a charge of 0, its nearest Si (at first 2.14 Å away) moves about 0.3 Å inwards, its 2 nearest Cu (at first 2.31 Å away) move about 0.55 Å outwards, and its nearest Mg (at first 2.47 Å away) moves about 0.45 Å inwards. At a charge of −1, with one unpaired electron and 54% of the atoms' spin on two Cu and one Si, one Cu atom nearby moves 1.2 Å towards the site, and then has 1 Si at 2.33 Å, 1 Cu at 2.54 Å, 2 S at 2.65 Å and 1 Mg at 2.74 Å. At a charge of −2, one Cu atom nearby moves 1.3 Å towards the site, and then has 1 Si at 2.26 Å, 1 Cu at 2.47 Å, 1 Mg at 2.65 Å and 2 S at 2.65 to 2.69 Å.", "These energies put the crystal 2 meV per atom above its competing phases of other formulas, which is within the functional's error, so it is taken as level with them, which narrows the chemical potentials' range or fixes them.", "At a charge of +2 the defect can capture an electron from the conduction-band bottom, which frees 2.21 eV. The atoms then move, by 1.9 amu^½ Å in mass-weighted distance, and give 0.37 eV to phonons, so the emission peaks at 1.84 eV. Of that relaxation, 0.08 eV is the correction for the cell's size, mostly for the ions' polarisation beyond it. The motion and its forces are only those within the cell. By the forces that set off that motion, the phonons' mean energy is 38 meV, and so the Huang–Rhys factor is 9.7. That makes the band 0.28 eV wide at half its height in the cold, and 0.36 eV at 300 K. The two states' parabolas cross 2.3 eV up, which is the classical barrier to capture without light. Any error in HSE06's gap passes into these energies. This capture is at the level (+2/+1), 0.85 eV above the valence-band top and 2.21 eV below the conduction-band bottom. That isn't among the levels above, since the state at a charge of +1 misses being stable by 0.36 eV where it comes nearest. In that state, with one unpaired electron and 74% of the atoms' spin on one Si, two Cu and two S, one Si atom nearby moves 1.3 Å away from the site, and then has 3 S at 2.15 Å and 2 Cu at 2.53 Å. Stiff modes rule the phonons' mean energy, so the Huang–Rhys factor is a lower bound. In our tests in GaN, this method's emission peaks were 0.15 to 0.9 eV too low.", "A separate search, for the crystal's doping limits, found this defect lower, with a formation energy at the valence-band top of 7.19 eV at a charge of −2, though perhaps on another site. So a stable charge or a level may be missing or wrong here.", "The level (+2/0) lies inside r²SCAN's own valence band, and would leave the gap if it moved with that edge to HSE06's. Only the nearest neighbours are listed, so longer bonds may be left out. HSE06 often makes so wide a gap too narrow, by a few tenths of an eV or, in the widest, by over 2 eV, so levels may lie further from one edge or both than is given, and one just inside the true gap may be missed. The edges' error also passes into the formation energies of charged states, and of those with a shallow or localised carrier."]}, "run_times": {"this_property": ["Our DFT code, r²SCAN single point (16 atoms, 36 k-points): 9 s on 4 vCPUs (AMD EPYC).", "Our DFT code, HSE06 single point with band energies (16 atoms, 36 k-points, bands at 3 k-points): 84 s on 16 vCPUs (AMD EPYC).", "Our DFT code, r²SCAN single point with band energies (16 atoms, 64 k-points, bands at 4 k-points): 11 s on 4 vCPUs (AMD EPYC).", "Our DFT code, r²SCAN DFPT Γ-point phonons, permittivity and Born charges with their ground state (16 atoms, 54 k-points, further k-points of its own for the field's response): 63 s on 16 vCPUs (AMD EPYC).", "pydefect, finite-size charge corrections, 18 runs: 2 to 3 s each on 4 vCPUs, summing to 39 s.", "Its runs, timed or not, include those on the perfect crystal, and any on an element, but not those behind its hull of competing phases."]}}